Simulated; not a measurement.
{"formula": "C12H14Cl2O5S", "space_group": "P-1", "property": "effective masses", "method": {"name": "r²SCAN+rVV10 without spin–orbit coupling or phonons, as the bare bands' conductivity masses, averaged over each edge's carriers at 300 K", "program": "The DFT code and BoltzTraP2 26.3.1"}, "notes": ["A carrier's mass is the harmonic mean over directions.", "The distance to the next band is the least at one k-point, among the states within 0.1 eV of the edge.", "A density-of-states mass gives the effective density of states at 300 K, and can lie under the conductivity mass where a band isn't parabolic.", "Values are capped at 50 mₑ. A heavier mass is only rough, and the interpolation's noise can make it far too light.", "Coordinates of k are in the reciprocal axes of the conventional cell.", "The remaining notes are on the crystal's structure and ground state.", "In a crystal of molecules, the gap in r²SCAN+rVV10 was typically 35 to 45% narrower than by G₀W₀ in our tests."], "structure": {"cell": {"a": 7.981, "b": 8.833, "c": 11.183, "alpha": 106.33, "beta": 103.83, "gamma": 103.99}, "sites": [["C", "2i", 0.0058, 0.219, 0.0988], ["C", "2i", 0.0154, 0.0846, 0.7502], ["C", "2i", 0.0239, 0.8328, 0.0361], ["C", "2i", 0.1109, 0.1516, 0.8974], ["C", "2i", 0.1462, 0.7769, 0.8612], ["C", "2i", 0.1885, 0.9406, 0.2703], ["C", "2i", 0.1948, 0.881, 0.131], ["C", "2i", 0.2097, 0.3977, 0.5413], ["C", "2i", 0.2637, 0.8406, 0.3497], ["C", "2i", 0.3187, 0.8185, 0.9545], ["C", "2i", 0.3446, 0.8701, 0.0893], ["C", "2i", 0.4311, 0.4532, 0.7859], ["H", "2i", 0.0334, 0.9652, 0.7052], ["H", "2i", 0.0762, 0.1714, 0.7071], ["H", "2i", 0.1391, 0.2495, 0.1701], ["H", "2i", 0.1107, 0.4194, 0.5909], ["H", "2i", 0.1875, 0.4339, 0.455], ["H", "2i", 0.2037, 0.2673, 0.5107], ["H", "2i", 0.2416, 0.7297, 0.7171], ["H", "2i", 0.3116, 0.4656, 0.8139], ["H", "2i", 0.3992, 0.1492, 0.3184], ["H", "2i", 0.4087, 0.8647, 0.3646], ["H", "2i", 0.4344, 0.8134, 0.9209], ["H", "2i", 0.4277, 0.3235, 0.7552], ["H", "2i", 0.4044, 0.1199, 0.8657], ["H", "2i", 0.4433, 0.4678, 0.1328], ["O", "2i", 0.1243, 0.7348, 0.7318], ["O", "2i", 0.2763, 0.1897, 0.9515], ["O", "2i", 0.2902, 0.1112, 0.3426], ["O", "2i", 0.4285, 0.7013, 0.6978], ["O", "2i", 0.4909, 0.0901, 0.82], ["S", "2i", 0.4349, 0.5238, 0.6508], ["Cl", "2i", 0.1508, 0.6201, 0.2648], ["Cl", "2i", 0.2418, 0.9023, 0.5101]], "relaxed_in": "r²SCAN+rVV10", "starting_structure": "a measured one from the Crystallography Open Database"}, "values": {"electron_mass_mₑ": 3.6, "electron_masses_by_direction_mₑ": {"along a": 1.2, "at 15° from c": 39, "at 4° from the normal to the ac plane": "over 50"}, "electron_density_of_states_mass_mₑ": 5.9, "effective_density_of_conduction_states_at_300_K_per_cm3": 3.6e+20, "conduction_bottom_at": "zone-boundary point k = (0.5, 0, −0.5)", "distance_to_the_next_conduction_band_eV": 0.5, "hole_mass_mₑ": 12, "hole_masses_by_direction_mₑ": {"at 8° from b": 5.8, "at 20° from [011]": 17, "at 2° from the normal to the bc plane": "over 50"}, "hole_density_of_states_mass_mₑ": 8.7, "effective_density_of_valence_states_at_300_K_per_cm3": 6.5e+20, "valence_top_at": "zone-boundary point k = (0, 0.5, −0.5)", "distance_to_the_next_valence_band_eV": 0.05}, "ground_state": {"method": "r²SCAN+rVV10", "program": "dft", "energy_above_hull_meV_per_atom": 225, "magnetic_order": "none"}, "notes_on_the_results": {"notes": ["Electrons, whose edge lies at the zone-boundary point k = (0.5, 0, −0.5): 1.24 mₑ along a, 38.7 at 15° from c and 240 at 4° from the normal to the ac plane, with a harmonic mean of 3.60. Their density-of-states mass, with all bands and valleys, is 5.90 mₑ. At the edge's own wavevector, the next band lies 0.60 eV higher. Among the states within 0.1 eV of the edge, that vertical distance falls to about 0.50 eV.", "Holes, whose edge lies at the zone-boundary point k = (0, 0.5, −0.5): 5.82 mₑ at 8° from b, 16.6 at 20° from [011] and 51 at 2° from the normal to the bc plane, with a harmonic mean of 11.9. Their density-of-states mass, with all bands and valleys, is 8.71 mₑ. At the edge's own wavevector, the next band lies 0.25 eV lower. Among the states within 0.1 eV of the edge, that vertical distance falls to about 0.05 eV.", "The remaining notes are on the crystal's structure and ground state.", "Its volume ends 7% smaller than in the measured structure from which it began. The calculation leaves out thermal and zero-point expansion."], "on_the_method": {"known_error": "We have no test on crystals of molecules or on bands as narrow as its electrons' and holes', whose masses depend strongly on the functional, and whose real carriers often hop as small polarons."}}, "run_times": {"this_property": ["r²SCAN+rVV10 single point with band energies, 5 runs (68 atoms, 18 k-points): from 15 s (bands at 43 k-points) to 2.0 min (bands at 320 k-points) on 16 vCPUs, summing to 6.8 min.", "BoltzTraP2, band interpolation and Boltzmann transport (68 atoms, 3 bands, 561 irreducible k-points): 5 s on 4 vCPUs (AMD EPYC).", "Together these used 1.8 vCPU-hours."]}}